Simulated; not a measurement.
{"material": "amorphous SiO₂/largely crystalline HfO₂ with an oxide layer of 75% Zr and 25% Gd", "family": "dipole layers between amorphous silica and largely crystalline hafnia", "design": {"dopant": "Gd", "codopant": "Zr", "share": 75}, "added_cations_1e14_per_cm2": {"Gd": 1.81, "Zr": 5.44}, "method": "Learned potentials made this structure. NEP89 quenched the two films, and PET-MAD relaxed them, and then, with every mass set to 25 u, melted the middle of the stack at 5000 K, held it at 3200 K for 4.5 ps, cooled it to 1400 K in 9 ps and then to 100 K, and relaxed it. r²SCAN in VASP at 420 eV (PAW, Γ point, dipole correction) then relaxed it for up to 12 steps, towards 0.12 eV/Å. Atoms tagged 0 stayed where the potentials put them, and those tagged 2 moved as one body. A threshold shift is the vacuum step of a blank, which is the same stack with a layer of HfO₂, less this stack's. The learned potential is poor for open 4f shells, so it melted Y in place of Gd, and only the DFT relaxation tells the two apart. There Gd is trivalent, with its 4f electrons held in the core, so their levels are left out of the gap. Our DFT code has no PAW file of Eu, Gd or Yb with 4f in the core, so VASP calculated these cells. The undoped ones are our DFT code's.", "check_against_measurements": "This method missed its check: for six elements, differences between mean shifts were 0.32 V off, where 0.25 was allowed and predicting no change gives 0.44. That supports a large change's direction, and not its size. The other quantities are unchecked. Measured with Gd alone, in other stacks: about −0.35 V from a cap of unknown dose, though +0.11 V without the gate's silicon overlayer (Caraveo-Frescas et al., Applied Physics Letters, 2012). No measured shift was compared for Zr.", "limits": "There is no silicon channel, gate metal or fixed charge, and the layer was put at the interface by hand. The potentials have no explicit long-range electrostatics. PET-MAD's energies favour large dipoles more than r²SCAN's do, so it probably exaggerates differences between layers. The slab's free faces can set its gap. The melt's height is fixed by an assumed volume for each oxide, which the added thickness mostly repeats.", "note": "This is one small glass. Its step scatters from glass to glass by 0.6 to 1.2 V, depending on the layer, so only the mean of many is a prediction. A state's shares are of its weight inside VASP's PAW spheres, and another division would give other shares.", "zero_of_the_shifts": "The blank only adds HfO₂ to HfO₂, which should shift nothing, yet its vacuum step lies 0.26 ± 0.05 V from that of the stack with no layer, for an unknown cause. So the zero of these shifts is unsure by about that much, and those from the blank were mostly more negative than the measured ones. This layer's mean shift is negative from the blank and positive from the stack with no layer, so the calculation doesn't show which way it moves a threshold.", "threshold_shift_of_all_cells_V": {"mean": -0.094, "standard_error": 0.072, "cells": 128, "mean_from_the_stack_with_no_layer": 0.171}, "r2SCAN": {"vacuum_step_hafnia_less_silica_eV": -2.046, "slab_gap_eV": 4.149, "highest_filled_state_shares": {"O": 0.94, "Si": 0.01, "Hf": 0.0, "Gd": 0.05, "Zr": 0.0}, "lowest_empty_state_shares": {"O": 0.15, "Si": 0.0, "Hf": 0.59, "Gd": 0.01, "Zr": 0.25}, "threshold_shift_V": 0.585, "largest_force_left_eV_per_angstrom": 0.075, "dopants": {"Gd": {"effective_coordination_number": 5.31, "oxygen_bond_angstrom": 2.284, "share_of_its_oxygens_on_Si": 0.7, "share_of_its_oxygens_on_Hf": 0.2}, "Zr": {"effective_coordination_number": 5.2, "oxygen_bond_angstrom": 2.075, "share_of_its_oxygens_on_Si": 0.22, "share_of_its_oxygens_on_Hf": 0.7}}, "Si_O_Si_bridges": 42, "oxygens_on_one_Si": 12, "O_O_bonds": 0}, "structure_from_the_learned_potentials": {"cell_angstrom": [10.5, 10.5, 29.0], "elements": "O Si O O O O O O O O O O O Si Si Si O O Si Si O O O O Si Si O Si Si O Si O Si O O O O Si O Si Si O O O Si O O O O O Si O O O O O O O Si O Si O Si O O Si Si Si Si O O O Hf O O Hf Hf O O O O O O O O O O O O Hf O O O Hf O Hf O O O O O O Hf O Hf O O Hf Hf Hf O O Hf O O O Hf Hf O O O O Hf O Hf Hf O Hf O Hf O Hf O O Hf Hf O O O Hf O O O Hf Gd Zr O O O Zr Gd O O O O Zr Zr O Zr O O Zr O O O O O", "tags": "01100111000100001100110111110001100100111000001010010110000111100011001111121122222111212221111211212221112211212222112211212122112221122211121211111111111111111111111", "positions_angstrom": [[9.02, 7.674, 5.989], [6.089, 0.058, 11.369], [0.992, 10.13, 14.477], [6.569, 7.898, 8.599], [5.704, 0.952, 7.64], [8.784, 9.678, 14.602], [7.293, 6.296, 12.689], [2.475, 1.857, 9.507], [7.184, 9.766, 6.051], [5.627, 4.313, 5.423], [6.888, 3.154, 7.307], [2.581, 4.545, 9.36], [9.786, 10.264, 5.948], [10.114, 6.482, 6.327], [3.222, 9.884, 6.269], [6.782, 3.162, 5.679], [6.83, 9.909, 12.665], [9.921, 1.062, 12.84], [4.653, 4.762, 6.688], [9.652, 3.538, 5.963], [5.77, 6.161, 10.357], [3.13, 6.695, 10.754], [3.261, 10.345, 7.821], [5.804, 2.789, 9.671], [5.954, 5.814, 11.919], [2.133, 6.106, 9.638], [2.158, 9.799, 10.082], [3.232, 7.015, 12.334], [9.175, 4.836, 8.585], [6.327, 1.685, 5.189], [5.993, 0.391, 6.116], [6.854, 10.192, 9.986], [0.925, 0.817, 13.343], [0.166, 2.249, 5.822], [3.303, 5.57, 6.264], [9.774, 4.977, 12.529], [5.41, 5.811, 7.654], [2.508, 6.942, 6.681], [2.117, 0.57, 12.275], [5.428, 2.942, 11.231], [7.704, 8.882, 9.357], [2.224, 7.022, 8.273], [3.272, 8.268, 6.188], [9.987, 6.098, 7.919], [8.67, 9.215, 6.479], [1.891, 0.118, 5.648], [8.399, 8.266, 10.672], [4.352, 3.371, 7.525], [6.199, 1.647, 11.89], [10.084, 5.055, 5.516], [0.534, 0.724, 6.351], [9.599, 4.186, 9.991], [1.067, 7.062, 5.969], [1.241, 3.554, 11.325], [6.06, 4.194, 12.009], [8.748, 9.251, 8.101], [8.274, 3.358, 5.107], [9.363, 3.619, 7.546], [5.638, 2.512, 8.114], [3.821, 3.085, 11.328], [2.953, 9.931, 11.504], [8.578, 7.063, 14.893], [0.075, 4.705, 11.167], [4.597, 10.316, 5.549], [0.81, 0.624, 7.98], [6.348, 6.304, 8.854], [2.51, 3.233, 10.356], [8.196, 1.625, 17.024], [2.168, 0.381, 8.87], [7.698, 5.417, 8.849], [4.499, 10.323, 11.204], [0.733, 6.051, 10.481], [0.025, 7.441, 18.195], [3.799, 8.855, 20.258], [0.417, 10.104, 17.974], [2.049, 0.757, 23.46], [1.872, 9.656, 19.726], [7.36, 9.063, 20.162], [3.798, 7.156, 23.892], [3.798, 9.963, 23.832], [7.297, 9.965, 23.84], [7.3, 1.906, 23.89], [3.799, 4.714, 23.838], [4.731, 9.38, 17.903], [6.804, 5.438, 15.748], [2.047, 8.047, 18.482], [9.039, 4.76, 21.884], [0.267, 0.633, 20.16], [9.048, 7.482, 22.076], [9.048, 0.76, 23.462], [5.547, 10.008, 21.879], [4.758, 3.23, 14.814], [6.925, 1.118, 16.058], [5.332, 10.299, 16.169], [0.093, 8.488, 20.125], [2.049, 6.008, 23.464], [9.446, 1.346, 15.97], [7.384, 4.152, 19.989], [9.038, 10.009, 21.878], [0.475, 5.728, 19.158], [7.296, 4.716, 23.846], [5.548, 4.76, 21.883], [5.55, 0.759, 23.464], [10.291, 4.962, 15.228], [6.219, 3.613, 16.063], [3.649, 6.02, 19.476], [3.798, 1.904, 23.89], [0.299, 3.345, 22.364], [4.192, 2.285, 18.748], [9.196, 9.962, 19.572], [2.046, 4.756, 21.882], [8.39, 0.849, 18.406], [3.8, 8.594, 22.361], [2.049, 2.23, 22.073], [5.549, 7.481, 22.079], [2.046, 10.005, 21.877], [3.245, 2.056, 15.276], [9.19, 4.372, 19.04], [0.296, 9.964, 23.83], [0.3, 7.156, 23.89], [2.369, 3.328, 18.483], [4.044, 3.63, 20.314], [0.299, 8.593, 22.36], [0.31, 3.393, 20.179], [7.299, 3.35, 22.367], [0.949, 1.825, 18.618], [7.3, 7.158, 23.893], [3.799, 3.345, 22.364], [2.757, 0.864, 19.202], [5.557, 9.805, 19.782], [0.3, 1.905, 23.889], [9.047, 6.01, 23.467], [5.551, 2.232, 22.078], [5.284, 3.936, 17.973], [5.596, 5.046, 19.616], [5.55, 6.009, 23.468], [9.049, 2.233, 22.076], [0.298, 4.714, 23.835], [8.845, 6.025, 17.967], [3.944, 7.43, 18.038], [8.871, 8.603, 17.712], [2.049, 7.479, 22.075], [7.821, 3.298, 14.555], [7.298, 8.599, 22.364], [8.252, 8.287, 12.862], [10.265, 9.617, 15.906], [2.168, 4.087, 15.689], [2.977, 8.609, 12.42], [5.924, 6.691, 18.388], [7.482, 7.169, 16.653], [8.031, 1.129, 13.82], [0.549, 7.609, 16.233], [6.277, 8.561, 15.934], [4.73, 6.511, 12.726], [10.258, 3.237, 17.701], [2.087, 4.745, 19.806], [1.747, 6.006, 15.289], [1.648, 1.679, 16.648], [8.512, 5.175, 14.123], [3.294, 6.67, 16.383], [7.822, 3.156, 17.372], [0.37, 3.073, 15.729], [2.214, 6.345, 13.406], [4.078, 0.278, 14.776], [1.437, 2.175, 14.111], [4.455, 1.613, 16.905], [5.662, 1.173, 19.47]]}, "structure_after_r2SCAN": {"cell_angstrom": [10.5, 10.5, 29.0], "elements": "O Si O O O O O O O O O O O Si Si Si O O Si Si O O O O Si Si O Si Si O Si O Si O O O O Si O Si Si O O O Si O O O O O Si O O O O O O O Si O Si O Si O O Si Si Si Si O O O Hf O O Hf Hf O O O O O O O O O O O O Hf O O O Hf O Hf O O O O O O Hf O Hf O O Hf Hf Hf O O Hf O O O Hf Hf O O O O Hf O Hf Hf O Hf O Hf O Hf O O Hf Hf O O O Hf O O O Hf Gd Zr O O O Zr Gd O O O O Zr Zr O Zr O O Zr O O O O O", "tags": "01100111000100001100110111110001100100111000001010010110000111100011001111121122222111212221111211212221112211212222112211212122112221122211121211111111111111111111111", "positions_angstrom": [[9.02, 7.674, 5.989], [6.14, 0.046, 11.296], [1.1, 10.09, 14.275], [6.569, 7.898, 8.599], [5.704, 0.952, 7.64], [8.897, 9.689, 14.48], [7.348, 6.285, 12.676], [2.519, 1.848, 9.499], [7.184, 9.766, 6.051], [5.627, 4.313, 5.423], [6.888, 3.154, 7.307], [2.674, 4.547, 9.375], [9.786, 10.264, 5.948], [10.114, 6.482, 6.327], [3.222, 9.884, 6.269], [6.782, 3.162, 5.679], [6.884, 9.874, 12.576], [10.033, 0.986, 12.602], [4.653, 4.762, 6.688], [9.652, 3.538, 5.963], [5.793, 6.157, 10.362], [3.213, 6.756, 10.688], [3.261, 10.345, 7.821], [5.806, 2.793, 9.666], [6.008, 5.8, 11.914], [2.206, 6.107, 9.621], [2.16, 9.761, 10.049], [3.315, 7.04, 12.267], [9.175, 4.836, 8.585], [6.327, 1.685, 5.189], [5.993, 0.391, 6.116], [6.934, 10.217, 9.928], [1.021, 0.793, 13.166], [0.166, 2.249, 5.822], [3.303, 5.57, 6.264], [9.871, 5.036, 12.481], [5.41, 5.811, 7.654], [2.508, 6.942, 6.681], [2.264, 0.608, 12.155], [5.457, 2.935, 11.23], [7.718, 8.871, 9.324], [2.224, 7.022, 8.273], [3.272, 8.268, 6.188], [9.987, 6.098, 7.919], [8.67, 9.215, 6.479], [1.891, 0.118, 5.648], [8.431, 8.22, 10.602], [4.352, 3.371, 7.525], [6.226, 1.624, 11.857], [10.084, 5.055, 5.516], [0.534, 0.724, 6.351], [9.62, 4.197, 9.987], [1.067, 7.062, 5.969], [1.276, 3.541, 11.287], [6.111, 4.181, 11.992], [8.748, 9.251, 8.101], [8.274, 3.358, 5.107], [9.363, 3.619, 7.546], [5.638, 2.512, 8.114], [3.852, 3.068, 11.351], [3.042, 9.916, 11.416], [8.77, 7.078, 14.824], [0.14, 4.713, 11.12], [4.597, 10.316, 5.549], [0.81, 0.624, 7.98], [6.348, 6.304, 8.854], [2.564, 3.221, 10.348], [8.334, 1.592, 16.815], [2.168, 0.381, 8.87], [7.698, 5.417, 8.849], [4.568, 10.302, 11.048], [0.808, 6.047, 10.448], [0.215, 7.385, 18.004], [4.035, 8.798, 19.971], [0.626, 10.123, 17.749], [2.294, 0.694, 23.16], [2.096, 9.631, 19.455], [7.587, 9.007, 19.891], [4.043, 7.092, 23.592], [4.042, 9.899, 23.532], [7.541, 9.901, 23.54], [7.544, 1.843, 23.59], [4.043, 4.65, 23.537], [4.902, 9.352, 17.637], [6.978, 5.432, 15.625], [2.242, 8.012, 18.248], [9.283, 4.696, 21.584], [0.5, 0.59, 19.923], [9.292, 7.418, 21.776], [9.292, 0.696, 23.162], [5.791, 9.944, 21.578], [4.909, 3.214, 14.623], [7.054, 1.074, 15.864], [5.457, 10.271, 15.89], [0.315, 8.453, 19.862], [2.293, 5.944, 23.164], [9.587, 1.342, 15.76], [7.587, 4.105, 19.745], [9.282, 9.945, 21.578], [0.716, 5.66, 18.868], [7.541, 4.652, 23.546], [5.792, 4.696, 21.583], [5.794, 0.695, 23.164], [10.423, 4.952, 15.154], [6.38, 3.6, 15.852], [3.885, 5.983, 19.233], [4.043, 1.84, 23.59], [0.544, 3.281, 22.064], [4.401, 2.228, 18.484], [9.416, 9.938, 19.329], [2.29, 4.692, 21.582], [8.56, 0.793, 18.183], [4.045, 8.53, 22.061], [2.294, 2.166, 21.772], [5.793, 7.417, 21.779], [2.29, 9.941, 21.577], [3.382, 2.05, 15.043], [9.416, 4.347, 18.859], [0.541, 9.9, 23.53], [0.544, 7.092, 23.59], [2.592, 3.28, 18.206], [4.265, 3.576, 20.037], [0.544, 8.529, 22.06], [0.558, 3.353, 19.936], [7.543, 3.286, 22.067], [1.16, 1.789, 18.382], [7.544, 7.094, 23.592], [4.044, 3.281, 22.064], [2.964, 0.832, 18.939], [5.788, 9.744, 19.494], [0.545, 1.841, 23.589], [9.292, 5.946, 23.167], [5.795, 2.168, 21.778], [5.464, 3.897, 17.734], [5.807, 5.003, 19.361], [5.794, 5.945, 23.168], [9.293, 2.169, 21.776], [0.542, 4.65, 23.535], [9.025, 6.012, 17.837], [4.129, 7.409, 17.819], [9.096, 8.589, 17.523], [2.293, 7.415, 21.774], [7.949, 3.296, 14.394], [7.542, 8.535, 22.064], [8.372, 8.269, 12.777], [10.408, 9.584, 15.736], [2.314, 4.053, 15.466], [3.11, 8.637, 12.386], [6.124, 6.692, 18.187], [7.63, 7.18, 16.535], [8.148, 1.134, 13.624], [0.729, 7.597, 16.063], [6.459, 8.558, 15.726], [4.774, 6.484, 12.719], [10.411, 3.18, 17.527], [2.337, 4.696, 19.52], [1.871, 5.984, 15.139], [1.806, 1.652, 16.425], [8.634, 5.196, 14.065], [3.46, 6.614, 16.2], [7.967, 3.122, 17.157], [0.505, 3.052, 15.547], [2.222, 6.359, 13.248], [4.202, 0.279, 14.514], [1.508, 2.155, 13.936], [4.581, 1.556, 16.647], [5.854, 1.107, 19.195]]}, "run_times": ["melt and quench of 2 cells with the learned potential PET-MAD, 64 runs (167 atoms): 2,199 to 8,080 s each on 4 vCPUs (AMD EPYC, Intel Xeon).", "r²SCAN relaxation in VASP, 128 runs (167 atoms): 835 to 5,429 s each on 16 vCPUs (AMD EPYC, Intel Xeon).", "HSE06 single point in VASP, 4 runs (167 atoms): 1,705 to 3,071 s each on 16 vCPUs (AMD EPYC, Intel Xeon)."]}